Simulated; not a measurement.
{"material": "amorphous Al₂O₃", "defect": "interstitial K", "method": "These results are calculated by density functional theory, in the hybrid HSE06 unless a key names another functional. The film is modelled by 6 periodic cells, with no surface, which were chosen from 8 for a low energy and a wide gap. First the learned potential PET-MAD-S 1.6 quenched them from the melt at about 60 K/ps, with springs to keep hot anions from pairing. r²SCAN then aged each by keeping whichever of over 100 local disturbances lowered it, and r²SCAN+rVV10 relaxed it to zero stress. Plain r²SCAN then relaxed its atoms once more. Each site is a random hollow of a cell. The film only relaxes about the defect, and isn't melted or annealed with it, so an impurity that was there during growth may be bonded otherwise. The search can move the defect by a bond or more, and to another place at each charge. Our plane-wave PAW DFT code relaxed each charge at fixed volume and spin, first in r²SCAN (500 eV) from distorted starts and from the neighbouring charges' structures, and then in HSE06 (450 eV) from the best of those, at the k-point (¼, ¼, ¼), with Γ too for the band edges. Spin–orbit coupling and zero-point motion are left out. Charged cells have Kumagai and Oba's correction, and vertical levels that of Gake et al., both in our own code, with the film's dielectric constants from perturbation theory in r²SCAN, at Γ in one to three of its cells.", "known_error": "In our tests, mostly on vacancies, H and main-group guests in oxides and nitrides, a site's thermodynamic level in HSE06 moved by 0.05 eV in VASP at the same structures (root mean square), by 0.2 in a cell four times as large, and by 0.2 with 60% more starts, which moved a mean of six sites by 0.1. Most hardly moved, and a few by 1 eV or more. Those starts moved HSE06's vertical levels by 0.4 eV, and formation energies in both HSE06 and r²SCAN by 0.2, apart from two sites in Si₃N₄. Where we compared them, HSE06's gaps of such cells lay from about 1.5 eV under measured ones (SiO₂ and AlN) to about 1 over (Nb₂O₅), so whether a level near an edge is in a real film's gap isn't settled.", "check_against_measurements": "In HSE06, eleven vertical levels in amorphous oxides were 0.9 eV from measured absorption, photoemission and detrapping energies (root mean square), which misses our bar of 0.6, though an absorption also has the attraction that these leave out. The error in a change was 1.2 eV, against 2.1 for predicting none. HSE06's thermodynamic levels in two silicate glasses failed against redox potentials in melts: under 80% of pairs were in order, and changes were worse than predicting none. A melt compensates each charge and these cells don't, and the errors follow the defect's charge, by about 1 eV for each unit.", "definitions": "A level is the Fermi level at which two relaxed charges are equal in energy, whatever barrier lies between them. A vertical level keeps the atoms of its first charge, and has no attraction between electron and hole. Each method's edges are its own highest filled and lowest empty levels of the same cell with nothing added. They can be tail states, and they and the film's own traps can lie on the miscoordinated atoms that a fast quench leaves. U is the level at which a charge gains an electron less that at which it loses one. It is given only at sites where every carrier is on or beside the defect, and the spin on the K changes in both steps with no bond between anions made or broken, so its mean needn't be the difference of the mean levels. A carrier counts as spread if under about half of it lies in a sphere of 15 atoms' volume. So small a cell can't hold a shallow, hydrogen-like state. A state with no unpaired electron is spin-restricted. Each method has its own state of each charge, which is the lowest that it found, except that one with a spread carrier has to be 0.7 eV lower to count, and one with a carrier trapped elsewhere 0.5 eV. Charges that weren't tried can be lower, as the film itself can trap further carriers. A bond is any contact within 0.45 Å of the covalent radii's sum that no third atom bridges at over 80°. Formation energies have the Fermi level at the method's own valence edge, and exchange atoms with bcc K. They leave out what the glass itself gained, where undoing the defect shows a gain. If the K held all the change, its formal valence would be the charge. An atom's spin or share is that in its Voronoi cell.", "charges_tried": ["+1", "0"], "site": "6 of 6", "place_angstrom": [4.31, 10.84, 1.3], "the_host_cells_atoms_by_number_of_bonds_in_r2scan": {"Al": {"4": 23, "5": 18, "6": 3}, "O": {"2": 2, "3": 60, "4": 4}}, "structure_before_relaxing_made_from_the_r2scan_host": {"lattice_angstrom": [[10.379, -0.126, -0.168], [-0.122, 10.994, 0.298], [-0.164, 0.294, 10.325]], "positions_angstrom": {"Al1": [9.37, 5.5, 9.98], "Al2": [4.65, 4.14, 8.92], "Al3": [6.24, 9.67, 0.53], "Al4": [5.31, 1.0, 8.33], "Al5": [2.15, 4.43, 6.67], "Al6": [9.16, 10.41, 7.39], "Al7": [10.15, 7.38, 1.06], "Al8": [6.72, 7.25, 6.27], "Al9": [5.57, 5.66, 3.26], "Al10": [0.75, 8.6, 6.04], "Al11": [1.83, 10.7, 7.97], "Al12": [3.55, 9.36, 9.43], "Al13": [1.16, 7.33, 8.89], "Al14": [2.05, 1.73, 5.33], "Al15": [7.47, 1.43, 6.8], "Al16": [10.28, 11.08, 3.56], "Al17": [8.65, 8.2, 3.78], "Al18": [3.04, 5.98, 4.01], "Al19": [3.95, 3.55, 1.84], "Al20": [4.0, 6.62, 7.93], "Al21": [2.92, 0.42, 2.65], "Al22": [7.67, 2.97, 0.29], "Al23": [0.22, 1.63, 0.87], "Al24": [8.01, 4.48, 5.14], "Al25": [8.55, 0.62, 9.44], "Al26": [1.61, 8.7, 3.57], "Al27": [1.1, 4.72, 2.21], "Al28": [7.91, 8.29, 9.04], "Al29": [9.87, 2.8, 3.22], "Al30": [7.86, 5.78, 2.03], "Al31": [0.35, 6.05, 4.68], "Al32": [4.38, 8.55, 2.34], "Al33": [7.7, 0.39, 2.15], "Al34": [0.78, 10.07, 10.88], "Al35": [10.03, 5.36, 7.37], "Al36": [4.69, 3.72, 5.64], "Al37": [6.99, 10.04, 4.84], "Al38": [2.98, 2.4, 10.17], "Al39": [3.97, 9.02, 6.15], "Al40": [5.11, 0.81, 4.88], "Al41": [5.52, 6.89, 0.17], "Al42": [7.06, 4.31, 7.69], "Al43": [6.58, 2.65, 3.2], "Al44": [0.52, 2.28, 8.1], "O45": [4.55, 5.19, 4.71], "O46": [7.18, 8.22, 4.81], "O47": [6.41, 8.48, 9.95], "O48": [0.77, 9.97, 4.61], "O49": [6.97, 5.53, 6.29], "O50": [1.69, 1.3, 7.05], "O51": [0.57, 3.09, 1.83], "O52": [8.92, 2.34, 10.09], "O53": [8.6, 4.95, 8.4], "O54": [5.81, 9.51, 2.21], "O55": [10.44, 4.52, 3.46], "O56": [5.61, 1.06, 6.58], "O57": [8.2, 3.13, 3.87], "O58": [7.76, 3.13, 6.46], "O59": [5.17, 9.98, 5.28], "O60": [2.89, 7.78, 8.69], "O61": [2.81, 4.63, 2.67], "O62": [3.76, 3.77, 0.11], "O63": [8.71, 7.18, 10.12], "O64": [7.9, 10.87, 6.22], "O65": [0.64, 3.85, 7.33], "O66": [8.39, 4.48, 0.94], "O67": [7.63, 10.67, 0.83], "O68": [3.2, 5.08, 7.87], "O69": [5.5, 3.97, 2.48], "O70": [1.29, 2.3, 9.73], "O71": [0.74, 8.18, -0.24], "O72": [4.92, 7.58, 6.72], "O73": [1.93, 5.6, 5.42], "O74": [5.42, 2.56, 4.56], "O75": [4.33, 7.06, 3.25], "O76": [9.32, 1.2, 2.35], "O77": [6.41, 3.8, 9.38], "O78": [3.05, 9.62, 2.83], "O79": [6.94, 1.99, 1.59], "O80": [3.31, 0.85, 4.36], "O81": [7.06, 1.18, 8.53], "O82": [4.19, 8.06, 0.6], "O83": [9.46, 1.14, 7.66], "O84": [2.98, 3.16, 5.77], "O85": [8.5, 10.0, 3.59], "O86": [2.47, 8.45, 5.41], "O87": [6.21, 6.28, 1.62], "O88": [0.34, 5.85, 1.19], "O89": [2.14, 10.47, 9.74], "O90": [10.05, 7.63, 4.68], "O91": [1.61, 6.89, 3.4], "O92": [10.93, 8.78, 1.91], "O93": [3.58, 1.74, 1.61], "O94": [5.32, 3.91, 7.24], "O95": [10.02, 11.2, 10.48], "O96": [4.12, 2.17, 8.88], "O97": [3.39, 10.0, 7.56], "O98": [0.5, 5.73, 9.14], "O99": [4.87, 10.58, 9.69], "O100": [1.16, 11.48, 2.37], "O101": [6.63, 0.63, 3.67], "O102": [5.1, 6.08, 9.18], "O103": [7.79, 7.94, 7.4], "O104": [0.53, 7.24, 7.24], "O105": [0.4, 9.88, 7.29], "O106": [7.31, 5.49, 3.72], "O107": [0.53, 1.77, 4.43], "O108": [8.49, 9.93, 8.92], "O109": [8.81, 7.24, 2.33], "O110": [9.52, 5.26, 5.68], "K111": [4.31, 10.84, 1.3]}}, "gap_in_hse06_ev": 5.28, "gap_in_r2scan_ev": 4.16, "levels": [{"charges": "+1/0", "above_valence_edge_in_hse06_ev": 4.99, "below_conduction_edge_in_hse06_ev": 0.28, "above_valence_edge_in_r2scan_ev": 4.03, "notes_on_hse06": ["Here a carrier lies mainly on the film's atoms beyond the defect's first neighbours at charge 0, in a trap that the film has anyway or that the defect made."]}], "states_in_hse06": [{"charge": "+1", "unpaired_electrons": 0, "lowest_of_the_charges_tried_at_fermi_levels": "below 4.99 eV", "formation_energy_in_r2scan_ev": -1.46, "correction_included_in_hse06_ev": 0.35, "bonds_of_the_added_K": "O at 2.33, O at 2.46, O at 2.59, O at 2.60, O at 2.68, O at 2.80, O at 2.88 Å", "unpaired_electrons_tried_in_either_method": [0], "starts": {"HSE06": 2, "r²SCAN": 8}, "largest_force_ev_per_angstrom": 0.011, "relaxed_positions_of_atoms_that_moved_over_0.15_angstrom": {"Al3": [6.37, 9.51, 0.48], "Al10": [0.87, 8.46, 6.29], "Al13": [1.2, 7.28, 9.06], "Al17": [8.79, 8.28, 3.81], "Al19": [3.77, 3.56, 1.82], "Al21": [2.63, 0.27, 2.87], "Al33": [7.81, 0.5, 2.23], "Al34": [0.79, 10.19, 11.04], "Al38": [2.82, 2.44, 10.14], "Al43": [6.72, 3.13, 3.21], "O47": [6.44, 8.34, 9.89], "O48": [1.22, 10.32, 4.35], "O54": [5.83, 9.27, 2.1], "O57": [8.37, 3.03, 4.01], "O69": [5.33, 3.99, 2.38], "O70": [1.18, 2.33, 9.62], "O71": [0.86, 8.2, -0.09], "O74": [5.63, 2.62, 4.54], "O79": [7.09, 2.18, 1.73], "O80": [3.44, 0.92, 4.35], "O85": [8.69, 10.05, 3.63], "O90": [10.27, 7.86, 4.71], "O92": [10.8, 8.81, 2.04], "O93": [3.25, 1.84, 1.65], "O96": [4.11, 2.06, 9.0], "O100": [1.12, 11.38, 2.08], "O101": [6.61, 0.42, 3.59], "O104": [0.51, 7.2, 7.41], "O106": [7.19, 5.1, 3.62], "O107": [0.68, 1.78, 4.3], "O109": [8.87, 7.13, 2.5], "K111": [5.09, 11.67, 1.47]}}, {"charge": "0", "unpaired_electrons": 1, "carriers": "some trapped elsewhere in the film", "lowest_of_the_charges_tried_at_fermi_levels": "above 4.99 eV", "formation_energy_in_r2scan_ev": 2.56, "bonds_of_the_added_K": "O at 2.36, O at 2.42, O at 2.53, O at 2.63, O at 2.67, O at 2.75, O at 3.10 Å", "atoms_with_most_spin": [{"atom": "Al21", "spin": 0.39, "from_the_added_atom_angstrom": 3.0, "bonds": "O at 1.80, O at 1.85, O at 1.91, O at 1.95 Å"}], "other_minima": [{"uncorrected_energy_over_this_in_hse06_ev": 0.6, "unpaired_electrons": 1, "carriers": "some spread over the cell"}], "unpaired_electrons_tried_in_either_method": [1], "starts": {"HSE06": 4, "r²SCAN": 14}, "largest_force_ev_per_angstrom": 0.024, "relaxed_positions_of_atoms_that_moved_over_0.15_angstrom": {"Al3": [6.36, 9.5, 0.49], "Al4": [5.24, 0.88, 8.23], "Al33": [7.87, 0.38, 2.19], "Al34": [0.85, 10.16, 11.07], "Al38": [2.85, 2.55, 10.08], "O47": [6.49, 8.32, 9.95], "O54": [5.8, 9.36, 2.12], "O63": [8.85, 7.24, 10.05], "O71": [0.88, 8.23, -0.11], "O78": [2.99, 9.48, 2.81], "O79": [7.18, 2.09, 1.65], "O80": [3.22, 0.78, 4.48], "O92": [10.81, 8.8, 2.01], "O93": [3.28, 1.96, 1.54], "O99": [4.97, 10.43, 9.62], "O100": [1.26, 11.36, 2.32], "K111": [5.2, 11.86, 1.14]}}]}